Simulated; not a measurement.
{"formula": "LaTcO4Cl", "space_group": "C2/m", "property": "band gap", "method": {"name": "HSE06, without phonons or spin–orbit coupling", "program": "dft", "known_error": "In our one test on a magnet of a 4d or 5d metal HSE06's gap was about 2 eV wider than the measured one, and in 44 magnetic insulators of 3d metals it missed by 0.7 eV on average."}, "notes": ["Whether the gap is direct is judged in the zone of the magnetic cell, which is twice as large as the crystal's primitive cell and folds its bands.", "An atomic sphere holds only a third to three quarters of a 4d or 5d ion's spin.", "The remaining notes are on the crystal's structure and ground state.", "r²SCAN can choose the wrong magnetic order, or give one to a crystal that really has none."], "caution": "The crystal's structure or ground state is in some doubt; see the notes after the results.", "structure": {"cell": {"a": 10.651, "b": 7.426, "c": 7.036, "beta": 103.69}, "sites": [["La", "4i", 0.2195, 0, 0.1104], ["Tc", "4i", 0.3678, 0, 0.7215], ["O", "4i", 0.2828, 0, 0.4807], ["O", "4i", 0.466, 0, 0.2234], ["O", "8j", 0.1901, 0.3234, 0.1431], ["Cl", "4i", 0.0173, 0, 0.7616]], "relaxed_in": "r²SCAN", "starting_structure": "a calculated one from the Alexandria database"}, "values": {"band_gap_eV": 1.81, "gap_type": "direct", "least_direct_gap_eV": 1.81, "sizes_of_the_largest_moments_within_atomic_spheres_μB": {"Tc": 0.42}}, "ground_state": {"method": "r²SCAN", "program": "dft", "energy_above_hull_meV_per_atom": 29, "band_gap_eV": 0.46, "magnetic_order": "antiferromagnetic", "kind_of_order_is_decided_in_this_method": false}, "notes_on_the_results": {"notes": ["The remaining notes are on the crystal's structure and ground state.", "The magnetic order is undecided, since the lowest states are too close to rank with confidence.", "The gap depends on the order: in r²SCAN and on the same k-points, another state, with a net moment of 1.0 μB per formula unit, has a gap that is 0.17 eV narrower."]}, "run_times": {"this_property": ["HSE06 single point with band energies (28 atoms, 16 k-points, bands at 3 k-points, spin-polarised): 76 s on 16 vCPUs (Intel Xeon)."]}}